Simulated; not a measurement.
{"formula": "NbMoRu", "space_group": "P4/nmm", "property": "plasma frequency and Fermi velocity", "method": {"name": "r²SCAN", "program": "The DFT code and BoltzTraP2 26.3.1", "known_error": "In our tests on 28 metals, its plasma frequencies missed the measured ones by 13% in the median and were mostly too high, most of all in the magnets Fe and FeSn, at 1.7 and 2.6 times the measured."}, "notes": ["BoltzTraP2 interpolated the bands from 510 irreducible k-points. The sums over the Fermi surface are at 300 K, without spin–orbit coupling. The plasma frequency is Drude's, unscreened. All electrons are taken to have one mean free path λ, which isn't calculated. Correlations that make electrons heavier are left out."], "structure": {"origin_choice": 2, "cell": {"a": 3.164, "c": 9.521}, "sites": [["Nb", "2c", 0.25, 0.25, 0.2402], ["Mo", "2c", 0.25, 0.25, 0.5773], ["Ru", "2c", 0.25, 0.25, 0.9028]], "relaxed_in": "r²SCAN", "starting_structure": "a calculated one from the Alexandria database"}, "values": {"plasma_frequency_eV": 4.59, "rms_fermi_velocity_1e5_m_per_s": 4.45, "resistivity_times_mean_free_path_1e-16_ohm_m2": 11.3, "lowest_plasma_frequency_eV": 4.21, "highest_plasma_frequency_eV": 4.76, "resistivity_times_mean_free_path_along_best_axis_1e-16_ohm_m2": 10.2, "resistivity_times_mean_free_path_along_worst_axis_1e-16_ohm_m2": 14.5}, "ground_state": {"method": "r²SCAN", "program": "dft", "energy_above_hull_meV_per_atom": 107, "magnetic_order": "none"}, "notes_on_the_results": {"notes": ["The plasma frequency is 4.76 eV in the ab plane and 4.21 along c, with a root mean square of 4.59. On their own k-mesh, these sums have 0.65 states per eV and atom at the Fermi level.", "The resistivity times λ is 10.2 × 10⁻¹⁶ Ω m² in the ab plane and 14.5 along c, with a harmonic mean of 11.3."]}, "run_times": {"this_property": ["r²SCAN single point with band energies, 4 runs (6 atoms, 486 k-points): from 12 s (bands at 84 k-points) to 33 s (bands at 320 k-points) on 4 vCPUs (Intel Xeon), summing to 99 s.", "r²SCAN single point with band energies (6 atoms, 486 k-points, bands at 510 k-points): 10 s on 16 vCPUs (Intel Xeon).", "BoltzTraP2, band interpolation and Boltzmann transport, 3 runs (6 atoms, 9 bands): from 8 s (84 irreducible k-points) to 10 s (510 irreducible k-points) on 4 vCPUs (AMD EPYC), summing to 26 s.", "Together these used 11 vCPU-minutes."]}}